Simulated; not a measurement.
{"title": "A matched pair for the selective deposition of Ru: Ru(PhEt)(Et-chd), with no inhibitor, on Ru(0001) and on hydroxylated Si₃N₄", "precursor": "Ru(PhEt)(Et-chd) [(1-ethyl-1,4-cyclohexadiene)(ethylbenzene)ruthenium]", "co-reactant": "H₂ [hydrogen]", "series": ["Selective deposition: each precursor, with no inhibitor, on two surfaces. The first is bare Ru(0001), and the second is β-Si₃N₄(0001) with 6.0 OH and 6.0 NH per nm²", "Selective deposition: Ru(PhEt)(Et-chd) [(1-ethyl-1,4-cyclohexadiene)(ethylbenzene)ruthenium], with no inhibitor, on two surfaces. The first is bare Ru(0001), and the second is each member in turn"], "method": "Plane-wave PAW DFT, on periodic slabs. Learned potentials quenched any glass and proposed the poses and paths, and r²SCAN+rVV10 refined the lowest, so it gives the structures, bond lengths and charges. The other functionals' energies are single points on those structures, with hybrids only where the slab has a gap. A lower pose or path may exist, and only a few sorts of first reaction were searched.", "known_errors": "Such calculations failed our test of whether they predict a measured selectivity. A kinetic rule, which we fixed beforehand, turned their energies into a call of growth on one surface, on the other, or with no selectivity. It was right for 22 of 50 published cases (44%), where always saying “no selectivity” is right for 25. Of the 25 selective cases it got 6 and had 3 backwards, and it called 9 of the other 25 selective. Where all the functionals agreed it was right for 19 of 38. On 24 further cases it got 11, as does that same guess. This tests the slabs, the energies and that rule together, and says nothing of any one energy's accuracy. The simpler comparisons of rates that are given here weren't tested themselves, and neither they nor the methods' agreement should be read as a forecast of whether or where a film grows. Each surface is one small, ideal patch, which is taken to stay as it is. A rate is that of the most reactive site that was found, however scarce, so a face with few such sites can seem as reactive as one with many. Steps, grain boundaries, dirt, later reactions, the precursor's decomposition in the gas and the growth of nuclei are left out, so a ratio of first steps' rates isn't a film's selectivity. This method's transition states missed our check against measurements: r²SCAN+rVV10 put 18 of 19, mostly of small molecules on silicon and metals, lower against the gas than experiments do, and was off by 0.38 eV on average (76% of their mean size, or 3.7 decades in a rate at 250 °C), and rev-vdW-DF2 by 0.30 eV (59%). A second check judged r²SCAN+rVV10's mean errors by pass marks that we fixed beforehand. Its measurements are mostly of small molecules, and its desorptions mostly of weakly bound ones, near 200 K. The 55 free-energy barriers to desorption from metals were 22% off, mostly too high, which passes, but is no better than guessing one value for all (rev-vdW-DF2 was 30% off, mostly too low, and misses). Without Au and Ag r²SCAN+rVV10's error is 32%, which would miss. The 31 on bare oxides and graphite were 18% off, which passes (rev-vdW-DF2 was 29% off, and misses). The 20 prefactors of desorption were 1.5 decades off, mostly too high, which only just passes, but is no better than guessing one value for all. The 16 free-energy barriers to a first reaction on metals were 26% off, mostly too low, which misses (rev-vdW-DF2 was 26% off, mostly too low, and misses). The 14 free-energy barriers to a layer's decomposition on metals were 51% off, mostly too high, which misses, and is no better than guessing one value for all (rev-vdW-DF2 was 50% off, and misses). The worst was four times too high, in a perfect layer that left its fragments no free site, and 3 more layers gave no value. The 10 chances that a precursor reacts at a collision were 4.2 decades off, too high in 8, which misses, and is no better than guessing one value for all (rev-vdW-DF2 was 4.0 decades off, too high in 8, and misses). About half of those references are our estimates from the dose that saturates a face, whereas the calculation is for its best site. The 12 chances that H₂ or CH₄ reacts at a collision with a metal were 1.6 decades off, too high in 12, which passes (rev-vdW-DF2 was 1.0 decades off, too high in 10, and passes). The 43 full layers' densities were 27% off, which misses. On metals the outcome was right for 42 of 43 molecules that react on heating, and 18 of 27 that leave whole, which misses. Another 5 of its slowest cases hadn't ended. No rate was checked for a precursor of Mo, Ru or Hf, on a native oxide, or for any precursor on a layer. The hydroxylated Si₃N₄ slab isn't in its lowest form. The values here count from the slab as it was prepared, unless they say otherwise.", "definitions": "Energies are electronic ones, in eV, with no zero-point term. A binding energy, a top and a reaction energy count from the surface and the molecule apart, and are negative where they lie lower. A reaction's top is its highest saddle, or what stands in for one, and its products may lie higher still. Its barrier is that top above the whole molecule's bound state, as it's given. No barrier was searched between that state and the gas or a path's start, so the desorption barrier is taken as the binding's size. A reaction's values are those of the site where its path was followed, and its product may lie lower at another. A table of the fastest reaction's rates takes each method's own fastest at each temperature. A star marks what is bound to the surface, and ·H a molecule or ligand that has taken up a hydrogen.", "rates": {"about": "Rates are by transition-state theory, from each named method's energies on r²SCAN+rVV10's structures, with a value for each temperature. The spread is the range of the methods' logarithms. rev-vdW-DF2 and optB88-vdW are close kin, so their agreement shows little. Gases are ideal, with their translation, rigid rotation, symmetry number and spin. Calculated vibrations are r²SCAN+rVV10's harmonic ones, of the whole molecule and of the surface's light atoms that it engages. A small imaginary one counts as real, and any under 50 cm⁻¹ is raised to that. Estimated vibrations come from a rule of ours, which turns a gas's rigid motions into soft vibrations and is fitted to calculated ones, so their prefactors are only typical ones. On 919 calculated states, most of them outside that fit, it misses the free energy's thermal part by 12% on average (about 13-fold in a rate at 280 °C), and by far more with bulky ligands, so it's shifted to match a like calculated state where there is one. Where H₂ meets a precursor's fragment, the estimate for a top or an added product is instead the median of the like calculated ones, which misses those by 7% on average. Every site is taken to cover 0.2 nm², to match the calculated one, to ignore its neighbours and to trap each molecule that strikes it while it's empty. Desorption follows from that by detailed balance. “At once” marks a constant over kT/h, about 10¹³ s⁻¹, where this theory fails and no spread is given. A reaction's rate is how fast an unreacted site is converted for good, if that were its only reaction. A product can fall back until its by-product leaves, or until a further step uses it up, which is assumed to take a second. Only the time that a site spends unreacted is counted, so a rate can exceed that step's. An H atom that splits off an arriving molecule on a metal is assumed not to return. The rate includes the wait for a molecule, so it can't exceed the collisions, and methods that all reach that limit may still differ on the barrier. Tunnelling, other conformers and a weakly bound molecule's free gliding are left out, so the spread isn't the whole error. These are single steps on an ideal face, and not rates of growth.", "celsius": [150, 250, 350], "pressures_Pa": {"co-reactant": 100}}, "surfaces": {"Ru(0001)": {"is": "bare Ru(0001)", "work_function_eV": {"r²SCAN+rVV10": 5.15}}, "hydroxylated Si₃N₄": {"is": "β-Si₃N₄(0001) with 6.0 OH and 6.0 NH per nm²", "note": "The crystal's own narrow channels run straight through the slab, to its held back. Its lowest empty level lies at its back.", "slab's_band_edges_from_the_vacuum_eV": {"r²SCAN+rVV10": {"highest_filled": -6.61, "lowest_empty": -1.92}, "HSE06-D3(BJ)": {"highest_filled": -7.25, "lowest_empty": -2.17}}}}, "precursor_on_the_clean_surfaces": {"Ru(0001)": {"doubts": ["Some of these results are doubtful; see the notes after them."], "whole_molecule": {"shortest_distances_Å": {"its Ru to the face's Ru": 2.38, "its C to the face's Ru": 2.14}, "its_most_stretched_bond": "Ru–C, by 91%", "bader_charge_of_the_bound_molecule_e": -0.54, "binding_energy_eV": {"r²SCAN+rVV10": -3.4, "rev-vdW-DF2": -2.82, "optB88-vdW": -2.79, "spread": "0.61 eV (18%)"}, "vibrations": "calculated", "desorption": {"log10_prefactor_per_second_at_250_C": 18.6, "log10_rate_constant_per_second": {"r²SCAN+rVV10": [-23.3, -15.2, -9.8], "rev-vdW-DF2": [-16.3, -9.6, -5.1], "optB88-vdW": [-16.0, -9.3, -4.9], "spread": [7.3, 5.9, 4.9]}}}, "fastest_reaction_by_r²SCAN+rVV10_at_250_C": {"equation": "Ru(PhEt)(Et-chd) → Ru(PhEt)* + Et-chd*", "doubts": ["Some of these results are doubtful; see the notes after them."], "sort": "scission of its Ru–Et-chd bond", "lengths_at_its_top_Å": {"Ru–C, parting": 2.86}, "bader_charge_of_the_gas's_atoms_at_its_end_e": -0.43, "reaction_energy_eV": {"r²SCAN+rVV10": -4.92, "rev-vdW-DF2": -4.2, "optB88-vdW": -4.24, "spread": "0.72 eV (15%)"}, "vibrations": "calculated", "log10_prefactor_per_second_at_250_C": 14.5, "notes_on_the_results": {"doubts": ["Its saddle is that of one stage of the reaction, and wasn't joined to the reactants and the product, so a higher one may lie on the way.", "On its path the molecule comes near its periodic image, so the values include that contact."]}}, "log10_rate_of_the_fastest_reaction_per_site_per_second": {"r²SCAN+rVV10": [-2.0, 1.2, 3.3], "rev-vdW-DF2": [-0.3, 2.5, 3.9], "optB88-vdW": [1.9, 3.9, 4.1], "spread": [3.9, 2.7, 0.8]}, "notes_on_the_results": {"doubts": ["The bound molecule comes within 2.3 Å of its periodic image, so its energy includes that contact.", "The bound molecule has a bond far longer than in the gas (Ru–C, by 91%), so it's only loosely called whole. Its binding, and the barriers that count from it, are those of a molecule that has already opened or partly come apart."]}}}, "co_reactant_on_the_clean_surface": {"Ru(0001)": {"doubts": ["Some of these results are doubtful; see the notes after them."], "whole_molecule": {"shortest_distances_Å": {"its H to the face's Ru": 1.7}, "its_most_stretched_bond": "H–H, by 28%", "bader_charge_of_the_bound_molecule_e": -0.07, "binding_energy_eV": {"r²SCAN+rVV10": -0.68, "rev-vdW-DF2": -0.51, "optB88-vdW": -0.43, "spread": "0.25 eV (37%)"}, "vibrations": "calculated", "desorption": {"log10_prefactor_per_second_at_250_C": 14.7, "log10_rate_constant_per_second": {"r²SCAN+rVV10": [7.1, 8.5, 9.5], "rev-vdW-DF2": [9.1, 10.2, 10.9], "optB88-vdW": [10.1, 11.0, 11.6], "spread": [3.0, 2.5, 2.1]}}}, "fastest_reaction_by_r²SCAN+rVV10_at_250_C": {"equation": "H₂ → H* + H*", "doubts": ["Some of these results are doubtful; see the notes after them."], "sort": "scission of its H–H bond", "lengths_at_its_top_Å": {"H–H, parting": 1.17}, "bader_charge_of_the_gas's_atoms_at_its_end_e": -0.56, "barrier_eV": {"r²SCAN+rVV10": 0.02, "rev-vdW-DF2": 0.03, "optB88-vdW": 0.04, "spread": "0.02 eV"}, "top_eV": {"r²SCAN+rVV10": -0.66, "rev-vdW-DF2": -0.48, "optB88-vdW": -0.38, "spread": "0.28 eV (42%)"}, "reaction_energy_eV": {"r²SCAN+rVV10": -1.38, "rev-vdW-DF2": -1.17, "optB88-vdW": -1.04, "spread": "0.34 eV (25%)"}, "vibrations": "calculated", "notes_on_the_results": {"doubts": ["By r²SCAN+rVV10 at 250 °C its H could return within a second, so its rate holds only if that H is carried off."]}}, "log10_rate_of_the_fastest_reaction_per_site_per_second": {"r²SCAN+rVV10": [6.3, 6.2, 6.2], "rev-vdW-DF2": [6.3, 6.2, 6.2], "optB88-vdW": [6.3, 6.2, 6.2], "spread": [0.0, 0.0, 0.0]}, "notes_on_the_results": {"doubts": ["The bound molecule has a bond far longer than in the gas (H–H, by 28%), so it's only loosely called whole."]}}}, "co_reactant_on_what_the_precursor_leaves_at_250_C": {"hydroxylated Si₃N₄": {"cell": "1.50 nm², 189 atoms before the gas, 1×1 k-points and 540 eV", "whole_molecule": {"shortest_distances_Å": {"its H to the face's O": 2.59}, "bader_charge_of_the_bound_molecule_e": 0.0, "binding_energy_eV": {"r²SCAN+rVV10": -0.08, "rev-vdW-DF2": -0.09, "optB88-vdW": -0.13, "ωB97M-V": -0.09}, "vibrations": "calculated", "desorption": {"log10_prefactor_per_second_at_250_C": 12.8, "log10_rate_constant_per_second": {"r²SCAN+rVV10": [12.9, 12.9, 12.9], "rev-vdW-DF2": [12.8, 12.8, 12.8], "optB88-vdW": [12.3, 12.4, 12.4], "HSE06-D3(BJ)": [12.6, 12.6, 12.6], "ωB97M-V": [12.8, 12.8, 12.8], "spread": [0.6, 0.5, 0.5]}}}, "fastest_reaction_by_r²SCAN+rVV10_at_250_C": {"equation": "Ru(PhEt)(Et-chd·H)* + H₂ → Ru(Et-chd·H)(H₂)* + PhEt, with further changes of bonds", "doubts": ["Its top is the highest structure on the lowest way through all that DFT's search calculated, and may be no true saddle.", "Some of these results are doubtful; see the notes after them."], "sort": "displacement of the fragment's PhEt", "lengths_at_its_top_Å": {"Ru–C, parting": 3.54, "Ru–H, forming": 2.22}, "barrier_eV": {"r²SCAN+rVV10": 0.68, "rev-vdW-DF2": 0.73, "optB88-vdW": 0.66, "HSE06-D3(BJ)": 0.69, "ωB97M-V": 0.94, "spread": "0.28 eV (41%)"}, "top_eV": {"r²SCAN+rVV10": 0.6, "rev-vdW-DF2": 0.64, "optB88-vdW": 0.53, "HSE06-D3(BJ)": 0.58, "ωB97M-V": 0.85, "spread": "0.32 eV (53%)"}, "reaction_energy_with_the_by_product_in_the_gas_eV": {"r²SCAN+rVV10": -0.15, "rev-vdW-DF2": -0.13, "optB88-vdW": -0.03, "HSE06-D3(BJ)": -0.25, "ωB97M-V": 0.02, "spread": "0.27 eV (180%)"}, "vibrations": "calculated and estimated", "log10_prefactor_per_second_at_250_C": 11.3, "notes_on_the_results": {"doubts": ["An approximate top stands in for its transition state, so its rate is rough.", "A stretch of that way, between two like minima, has no located saddle, and a higher one may lie there.", "Bonds other than its own changed too, and the energies include that."]}}, "log10_rate_of_the_fastest_reaction_per_site_per_second": {"r²SCAN+rVV10": [-3.5, -2.0, -1.0], "rev-vdW-DF2": [-4.0, -2.4, -1.3], "optB88-vdW": [-2.6, -1.3, -0.4], "HSE06-D3(BJ)": [-3.2, -1.8, -0.8], "ωB97M-V": [-6.5, -4.4, -3.0], "spread": [3.9, 3.1, 2.6]}, "other_reactions": [{"equation": "Ru(PhEt)(Et-chd·H)* + H₂ → RuH(PhEt)* + Et-chd·H₂", "r²SCAN+rVV10": {"top_eV": 0.66, "reaction_energy_with_the_by_product_in_the_gas_eV": -0.61}}, {"equation": "Ru(PhEt)(Et-chd·H)* + H₂ → RuH(PhEt)(Et-chd·H)* + H*, with that H on an atom that held the fragment", "r²SCAN+rVV10": {"top_eV": 0.77}, "notes_on_the_results": {"doubts": ["At its path's end the fragment's metal has lost its last bond to the face, which the equation doesn't show."]}}]}}, "comparison": {"about": "These are calculated steps on ideal slabs, and no forecast of whether or where a film grows, even where the methods agree. A rule that we built on such steps called 22 of 50 published cases of selective deposition rightly (44%), where always saying “no selectivity” gets 25. What follows comes from the same states as the rates above. The precursor's uptake is how often an empty site gains it for at least a second. Where the bound molecule stays that long, every collision is assumed to count, less any that a calculated saddle before that state turns back. Otherwise it's the collisions times the chance of its likeliest reaction that leaves its central atom there. It has a range where a product can fall back or carry that atom off, or where the whole molecule, if it ignored its neighbours, would fill most sites but leaves within a second, as the further step that uses that state up takes a second or no time. Where r²SCAN+rVV10 has a by-product leave within that second, its calculated exit is the further step, and gives no range.", "log10_of_the_precursor's_uptake_on_Ru(0001)_over_that_on_hydroxylated Si₃N₄": {"r²SCAN+rVV10": ["9.2 to 17.0", "8.6 to 17.6", "8.2 to 18.0"], "rev-vdW-DF2": ["10.8 to 19.5", "9.9 to 19.6", "9.3 to 19.7"], "optB88-vdW": ["6.8 to 15.0", "6.7 to 15.9", "6.6 to 16.6"], "spread": [3.7, 3.1]}, "at_250_C": "By r²SCAN+rVV10, on Ru(0001) the precursor binds by 3.4 eV and stays, and is assumed to be taken up at every collision, which is an upper limit, as any barrier on its way in is left out. On Ru(0001) its bound state already has a bond far longer than in the gas, and so is partly reacted. On hydroxylated Si₃N₄ the precursor is taken up by reacting (O–H* + Ru(PhEt)(Et-chd) → O–Ru(PhEt)(Et-chd·H)*), at under 10^-10 s⁻¹, or at about 10^-5 s⁻¹ if that product, which can fall back, is used up at once. On hydroxylated Si₃N₄ that reaction may have an easier way than the one that is given, so the rate may be too low. Its calculated uptake is at least tenfold faster on Ru(0001) by all 3 methods."}}